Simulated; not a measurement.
{"material": "amorphous SiO₂/largely crystalline HfO₂ with an oxide layer of Ca, at 3.6×10¹⁴ cations/cm²", "family": "thinner and thicker dipole layers between amorphous silica and largely crystalline hafnia", "design": {"dopant": "Ca", "codopant": null, "share": 50, "cations": 4}, "added_cations_1e14_per_cm2": {"Ca": 3.63}, "method": "Learned potentials made this structure. NEP89 quenched the two films, and PET-MAD relaxed them, and then, with every mass set to 25 u, melted the middle of the stack at 5000 K, held it at 3200 K for 4.5 ps, cooled it to 1400 K in 9 ps and then to 100 K, and relaxed it. r²SCAN at 500 eV (PAW, Γ point, dipole correction) then relaxed it for up to 12 steps, towards 0.12 eV/Å. Atoms tagged 0 stayed where the potentials put them, and those tagged 2 moved as one body. The undoped stacks' and crystalline oxides' values were calculated beforehand in the DFT code, with the same PAW files. A threshold shift is the vacuum step of a blank, which is the same stack with a layer of HfO₂, less this stack's. The blank's layer has as many cations as this one. What HSE06 adds to the blank is taken from a blank with eight. No cell was tested for whether bonds still join the silica to the hafnia.", "check_against_measurements": "At this dose the method failed its check. With La, Al and Y, mean shifts from the blank were 0.165 V off, where predicting no shift gives 0.166, though the three came out in the measured order. From the stack with no layer, which wasn't the check's zero, they were 0.05 V off. The measured values were interpolated or scaled from other doses, and the other elements and quantities are unchecked at this one. No measured shift was compared for Ca.", "limits": "There is no silicon channel, gate metal or fixed charge, and the layer was put at the interface by hand. The potentials have no explicit long-range electrostatics. PET-MAD's energies favour large dipoles more than r²SCAN's do, so it probably exaggerates differences between layers. The slab's free faces can set its gap. The melt's height is fixed by an assumed volume for each oxide, which the added thickness mostly repeats.", "note": "This is one small glass. Its step scatters from glass to glass by 0.6 to 1.2 V, depending on the layer, so only the mean of many is a prediction. A state's shares are as the DFT code divides it among the atoms, and another division would give other shares.", "zero_of_the_shifts": "The blank only adds HfO₂ to HfO₂, which should shift nothing, yet its vacuum step lies 0.21 ± 0.05 V from that of the stack with no layer, for an unknown cause. So the zero of these shifts is unsure by about that much, and those from the blank were mostly more negative than the measured ones.", "threshold_shift_of_all_cells_V": {"mean": -0.455, "standard_error": 0.08, "cells": 128, "mean_from_the_stack_with_no_layer": -0.241}, "r2SCAN": {"vacuum_step_hafnia_less_silica_eV": -2.299, "slab_gap_eV": 3.567, "highest_filled_state_shares": {"Si": 0.04, "O": 0.95, "Hf": 0.0, "Ca": 0.02}, "lowest_empty_state_shares": {"Si": 0.0, "O": 0.4, "Hf": 0.6, "Ca": 0.0}, "threshold_shift_V": -0.108, "largest_force_left_eV_per_angstrom": 0.075, "dopants": {"Ca": {"effective_coordination_number": 4.64, "oxygen_bond_angstrom": 2.326, "share_of_its_oxygens_on_Si": 0.73, "share_of_its_oxygens_on_Hf": 0.53}}, "Si_O_Si_bridges": 42, "oxygens_on_one_Si": 12, "O_O_bonds": 0}, "structure_from_the_learned_potentials": {"cell_angstrom": [10.5, 10.5, 28.0], "elements": "Si O O O O O Si O O O O O Si Si O Si O O O Si O O O Si O Si Si Si O O Si Si O Si Si Si O O O Si Si O Si O O Si O O O O O Si O Si O O O O Si O Si O Si O O O O O O O O O O O O O O O Hf Hf O O O O O Hf Hf Hf Hf O O O O O O O Hf O Hf Hf O Hf O Hf Hf O O O O O Hf O O O O O O Hf O O O Hf O O Hf Hf O Hf O O Hf O Hf Hf O Hf O O O O O O Hf Hf Ca O Ca Ca Ca O O O", "tags": "11011111001111111000010010000111011000100000100000101010101000101110011111122212122121211121221121222221222111211212211212111112221221221112221111111111", "positions_angstrom": [[9.547, 2.117, 11.906], [2.067, 2.258, 15.118], [5.498, 1.942, 7.987], [4.976, 9.541, 11.536], [8.774, 3.569, 11.639], [4.984, 7.309, 12.685], [2.452, 6.624, 9.666], [0.263, 1.924, 12.884], [8.62, 5.064, 6.887], [3.021, 6.167, 8.193], [0.024, 3.949, 14.45], [5.232, 1.895, 12.508], [6.42, 9.649, 10.812], [8.532, 9.924, 12.943], [4.393, 4.873, 12.082], [5.563, 5.751, 12.774], [6.42, 3.3, 10.557], [2.45, 4.68, 5.984], [6.457, 4.384, 8.216], [3.416, 8.642, 6.448], [3.221, 0.674, 7.627], [8.058, 5.418, 9.619], [1.993, 8.897, 7.244], [6.089, 3.212, 7.164], [5.657, 5.567, 14.407], [8.752, 9.887, 7.509], [2.376, 6.126, 6.678], [6.188, 8.374, 7.999], [5.011, 3.895, 6.161], [2.772, 8.937, 12.723], [2.779, 5.086, 12.166], [3.955, 8.332, 11.828], [9.232, 0.253, 6.209], [7.566, 4.414, 10.875], [1.622, 3.682, 14.42], [0.744, 7.982, 7.77], [3.233, 3.182, 7.979], [9.786, 8.64, 7.681], [1.094, 7.489, 9.304], [7.53, 5.58, 8.003], [8.826, 3.444, 6.788], [0.48, 1.343, 7.827], [0.002, 1.269, 6.267], [3.533, 9.895, 5.418], [2.19, 5.347, 10.646], [3.462, 3.5, 6.38], [7.404, 2.807, 6.317], [4.726, 8.61, 7.381], [8.807, 0.345, 8.828], [3.287, 2.171, 5.473], [6.496, 0.708, 10.419], [3.953, 1.818, 8.528], [8.391, 1.029, 12.501], [2.821, 0.724, 6.02], [2.193, 3.77, 12.907], [9.991, 2.781, 5.86], [3.503, 7.591, 10.441], [9.069, 2.975, 8.33], [5.556, 1.958, 10.964], [6.768, 6.92, 7.581], [9.789, 1.638, 8.887], [0.836, 6.633, 6.84], [9.122, 3.764, 15.18], [7.237, 9.408, 7.335], [7.652, 9.181, 11.772], [10.168, 1.764, 10.422], [2.197, 4.918, 15.364], [3.229, 7.18, 5.767], [1.272, 0.677, 5.506], [6.945, 5.454, 12.004], [2.412, 6.341, 13.081], [6.324, 8.595, 9.58], [1.263, 0.558, 17.56], [8.845, 5.401, 18.961], [9.154, 1.964, 18.832], [10.08, 5.442, 22.533], [2.023, 5.448, 22.572], [7.591, 3.7, 20.764], [2.673, 1.982, 17.062], [0.875, 0.193, 22.153], [10.045, 9.46, 13.12], [10.118, 3.692, 20.576], [2.024, 8.942, 22.573], [5.806, 7.673, 16.124], [4.825, 5.454, 22.514], [10.046, 10.493, 18.451], [3.456, 8.947, 21.038], [10.189, 3.922, 18.51], [2.467, 5.231, 17.307], [3.643, 9.049, 18.879], [4.826, 1.954, 22.516], [1.958, 8.815, 15.291], [10.117, 7.194, 20.576], [4.866, 7.199, 20.556], [3.735, 0.219, 16.83], [9.418, 3.409, 16.775], [8.708, 5.45, 21.06], [6.684, 3.786, 16.847], [8.708, 1.95, 21.06], [0.876, 7.195, 22.155], [7.593, 7.202, 20.765], [6.116, 0.202, 22.148], [4.825, 8.952, 22.512], [2.308, 9.182, 17.15], [0.877, 3.694, 22.155], [2.337, 0.194, 20.754], [4.865, 3.697, 20.56], [3.743, 1.901, 18.889], [8.351, 7.406, 16.767], [3.724, 5.414, 18.938], [6.118, 3.701, 22.147], [8.142, 2.478, 14.997], [6.071, 5.781, 18.064], [7.265, 5.452, 22.577], [6.328, 0.58, 16.456], [2.34, 3.697, 20.758], [10.08, 8.95, 22.532], [7.27, 9.18, 16.329], [7.64, 9.701, 14.357], [2.027, 1.944, 22.572], [6.174, 9.066, 18.222], [6.118, 7.202, 22.145], [6.329, 1.986, 18.621], [0.604, 5.785, 17.876], [4.925, 7.412, 18.316], [6.828, 5.782, 16.075], [0.595, 8.64, 18.042], [3.457, 1.947, 21.041], [7.268, 1.953, 22.582], [7.589, 0.204, 20.766], [5.281, 3.827, 18.412], [7.265, 8.953, 22.578], [3.456, 5.449, 21.04], [5.108, 0.315, 18.376], [2.337, 7.197, 20.753], [8.707, 8.953, 21.059], [8.822, 8.946, 19.021], [8.413, 5.198, 15.076], [1.528, 3.42, 17.96], [4.864, 0.2, 20.559], [10.085, 1.944, 22.529], [10.116, 0.19, 20.573], [9.633, 7.202, 18.336], [7.749, 2.0, 17.09], [0.85, 7.763, 13.553], [4.107, 1.784, 10.118], [1.613, 0.379, 13.463], [6.498, 1.322, 14.07], [3.772, 7.293, 14.715], [3.276, 7.182, 17.053], [8.781, 0.1, 16.93], [3.929, 3.68, 16.964]]}, "structure_after_r2SCAN": {"cell_angstrom": [10.5, 10.5, 28.0], "elements": "Si O O O O O Si O O O O O Si Si O Si O O O Si O O O Si O Si Si Si O O Si Si O Si Si Si O O O Si Si O Si O O Si O O O O O Si O Si O O O O Si O Si O Si O O O O O O O O O O O O O O O Hf Hf O O O O O Hf Hf Hf Hf O O O O O O O Hf O Hf Hf O Hf O Hf Hf O O O O O Hf O O O O O O Hf O O O Hf O O Hf Hf O Hf O O Hf O Hf Hf O Hf O O O O O O Hf Hf Ca O Ca Ca Ca O O O", "tags": "11011111001111111000010010000111011000100000100000101010101000101110011111122212122121211121221121222221222111211212211212111112221221221112221111111111", "positions_angstrom": [[9.533, 2.298, 11.87], [1.867, 2.645, 15.073], [5.498, 1.942, 7.987], [4.898, 9.793, 11.314], [8.762, 3.73, 11.585], [5.014, 7.594, 12.492], [2.457, 6.706, 9.626], [0.226, 2.169, 12.883], [8.62, 5.064, 6.887], [3.021, 6.167, 8.193], [-0.147, 4.361, 14.152], [5.13, 1.974, 12.473], [6.403, 9.827, 10.724], [8.467, 10.158, 12.906], [4.428, 5.09, 12.143], [5.58, 6.054, 12.732], [6.344, 3.466, 10.623], [2.45, 4.68, 5.984], [6.457, 4.384, 8.216], [3.416, 8.642, 6.448], [3.221, 0.674, 7.627], [8.031, 5.507, 9.608], [1.993, 8.897, 7.244], [6.089, 3.212, 7.164], [5.646, 6.057, 14.373], [8.752, 9.887, 7.509], [2.376, 6.126, 6.678], [6.188, 8.374, 7.999], [5.011, 3.895, 6.161], [2.78, 9.169, 12.58], [2.821, 5.332, 12.184], [3.935, 8.56, 11.641], [9.232, 0.253, 6.209], [7.526, 4.557, 10.88], [1.43, 4.024, 14.308], [0.744, 7.982, 7.77], [3.233, 3.182, 7.979], [9.786, 8.64, 7.681], [1.068, 7.514, 9.306], [7.53, 5.58, 8.003], [8.826, 3.444, 6.788], [0.48, 1.343, 7.827], [0.002, 1.269, 6.267], [3.533, 9.895, 5.418], [2.236, 5.491, 10.665], [3.462, 3.5, 6.38], [7.404, 2.807, 6.317], [4.726, 8.61, 7.381], [8.807, 0.345, 8.828], [3.287, 2.171, 5.473], [6.526, 0.894, 10.365], [3.953, 1.818, 8.528], [8.35, 1.257, 12.473], [2.821, 0.724, 6.02], [2.171, 4.036, 12.882], [9.991, 2.781, 5.86], [3.486, 7.761, 10.304], [9.069, 2.975, 8.33], [5.517, 2.08, 10.945], [6.768, 6.92, 7.581], [9.789, 1.638, 8.887], [0.836, 6.633, 6.84], [9.015, 4.286, 15.008], [7.237, 9.408, 7.335], [7.567, 9.387, 11.775], [10.153, 1.815, 10.426], [1.915, 5.269, 15.29], [3.229, 7.18, 5.767], [1.272, 0.677, 5.506], [6.96, 5.64, 12.007], [2.485, 6.625, 13.056], [6.349, 8.678, 9.572], [1.237, 1.1, 17.49], [8.779, 5.971, 18.81], [9.081, 2.546, 18.681], [10.017, 6.031, 22.375], [1.96, 6.036, 22.414], [7.528, 4.288, 20.606], [2.59, 2.543, 16.957], [0.812, 0.781, 21.995], [9.974, 9.679, 13.059], [10.054, 4.28, 20.418], [1.961, 9.53, 22.414], [5.733, 8.215, 16.07], [4.761, 6.042, 22.356], [9.993, 11.064, 18.293], [3.392, 9.535, 20.88], [10.118, 4.49, 18.343], [2.379, 5.776, 17.131], [3.552, 9.6, 18.714], [4.763, 2.542, 22.358], [1.938, 9.409, 15.1], [10.054, 7.782, 20.418], [4.802, 7.787, 20.398], [3.677, 0.796, 16.683], [9.396, 3.931, 16.589], [8.645, 6.038, 20.902], [6.666, 4.371, 16.778], [8.644, 2.538, 20.902], [0.812, 7.783, 21.997], [7.53, 7.79, 20.607], [6.053, 0.79, 21.99], [4.761, 9.54, 22.354], [2.249, 9.746, 16.974], [0.813, 4.282, 21.997], [2.274, 0.782, 20.596], [4.802, 4.286, 20.402], [3.697, 2.484, 18.752], [8.29, 7.916, 16.673], [3.635, 5.996, 18.78], [6.054, 4.289, 21.989], [7.988, 3.037, 14.869], [6.0, 6.343, 17.986], [7.201, 6.04, 22.419], [6.282, 1.095, 16.366], [2.276, 4.286, 20.6], [10.017, 9.539, 22.374], [7.244, 9.697, 16.321], [7.585, 10.042, 14.33], [1.963, 2.532, 22.414], [6.094, 9.619, 18.15], [6.054, 7.79, 21.986], [6.263, 2.546, 18.485], [0.537, 6.343, 17.738], [4.828, 7.959, 18.147], [6.817, 6.339, 16.013], [0.515, 9.205, 17.828], [3.393, 2.535, 20.882], [7.204, 2.542, 22.424], [7.526, 0.792, 20.608], [5.202, 4.389, 18.269], [7.201, 9.541, 22.42], [3.392, 6.037, 20.882], [5.049, 0.882, 18.225], [2.273, 7.785, 20.595], [8.644, 9.541, 20.901], [8.755, 9.525, 18.853], [8.378, 5.754, 14.97], [1.474, 3.98, 17.895], [4.801, 0.788, 20.401], [10.021, 2.532, 22.371], [10.052, 0.779, 20.415], [9.601, 7.764, 18.213], [7.687, 2.559, 16.964], [0.862, 8.053, 13.403], [4.079, 1.852, 10.115], [1.665, 0.68, 13.38], [6.508, 1.668, 13.995], [3.843, 7.896, 14.531], [3.18, 7.722, 16.849], [8.747, 0.682, 16.774], [3.867, 4.241, 16.803]]}, "run_times": ["melt and quench of 2 cells with the learned potential PET-MAD, 64 runs (152 atoms): 1,801 to 5,402 s each on 4 vCPUs (AMD EPYC, Intel Xeon).", "r²SCAN relaxation, 128 runs (152 atoms): 85 to 883 s each on 16 vCPUs (AMD EPYC, Intel Xeon).", "HSE06 single point, 4 runs (152 atoms): 352 to 643 s each on 16 vCPUs (AMD EPYC, Intel Xeon)."]}